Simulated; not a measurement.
{"formula": "CsCaHgCl5", "space_group": "C2/c", "property": "Bader charges", "method": {"name": "r²SCAN+rVV10, with Bader's analysis of the density", "program": "our DFT code", "known_error": "In our tests on over 100 crystals, our DFT code's and VASP's mean charges of an element differed by 0.01 e in the median, and by about 0.3 e at most, in perchlorates, where our DFT code's match a calculation with all the electrons."}, "notes": ["Sites are numbered by element in the order of the structure's list, and are given only where an element's atoms differ by 0.05 e or more.", "A Bader charge is not an oxidation state: in a salt it's usually smaller, and in an alloy it also counts how the atoms share the space.", "Our own script averages the atoms' charges, and gives any maximum of the density on a bond between two like atoms of a non-metal or metalloid to those atoms.", "The values leave out spin–orbit coupling.", "The remaining notes are on the crystal's structure and ground state.", "The gap of a halide in r²SCAN+rVV10 is typically 25 to 35% too narrow, by our tests."], "structure": {"cell": {"a": 8.932, "b": 12.325, "c": 9.9, "beta": 109.9}, "sites": [["Cs", "4e", 0, 0.3464, 0.25], ["Ca", "4a", 0, 0, 0], ["Hg", "4e", 0, 0.6828, 0.25], ["Cl", "4e", 0, 0.0715, 0.25], ["Cl", "8f", 0.1081, 0.2058, 0.5922], ["Cl", "8f", 0.1883, 0.4287, 0.9521]], "relaxed_in": "r²SCAN+rVV10", "starting_structure": "a calculated one from the Alexandria database"}, "values": {"mean_charges_e": {"Cs": 0.88, "Ca": 1.6, "Hg": 0.91, "Cl": -0.68}, "charges_of_unlike_sites_e": {"Cl1": -0.8, "Cl2": -0.64, "Cl3": -0.65}, "mean_basin_volumes_Å3": {"Cs": 37.9, "Ca": 13.2, "Hg": 25.3, "Cl": 35.1}}, "ground_state": {"method": "r²SCAN+rVV10", "program": "our DFT code", "energy_above_hull_meV_per_atom": 60, "magnetic_order": "none"}, "run_times": {"this_property": ["Our DFT code, r²SCAN+rVV10 single point with Bader charges (16 atoms, 84 k-points): 20 s on 16 vCPUs (Intel Xeon)."]}}